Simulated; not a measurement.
{"formula": "Zn2GaPN4", "space_group": "I-4", "property": "point defect", "of": {"defect": "Al on Zn's site", "site": ["Zn", "2a", 0, 0, 0]}, "method": {"name": "r²SCAN supercell at one k-point, searched from several starting structures in PBEsol, corrected for its size, and set against HSE06's band edges", "program": "VASP 6.6.1, with our DFT code for the band edges and the permittivity, and pydefect 0.10.1 for the correction", "known_error": "Twenty donors' levels were 0.15 eV from measured ones on average, but the seven deeper than 0.1 eV were 0.4 off and the worst 1.4; formation energies were 0.5 eV off for Schottky and Frenkel pairs, nearly all in halides, and a like calculation of neutral oxygen vacancies was 0.8 eV off."}, "notes": ["Charges from +1 to −1 were calculated, in a supercell of 80 atoms whose images lie 9.6 Å apart. There, at one mean-value k-point, away from Γ, VASP relaxed nine defect structures with PBEsol, and then, with r²SCAN, the best at each charge that the defect held. A relaxation stops, often at its first step in the second functional, once it is predicted to gain under 4 meV more in the first or 8 meV in the second, and that gain is counted. One that runs out of steps may have up to 50 meV left. The size correction (after Kumagai and Oba) uses a static permittivity of 9.9 to 10.0 by axis. Of two sites it is on the one that is lowest at a charge of +1, by 0.43 eV in PBEsol. Its other charges were started only there, and on another site its levels may differ.", "The remaining notes are on the crystal's structure and ground state.", "The gap in r²SCAN is typically 20 to 30% too narrow, by our tests."], "caution": "Some of these results are doubtful; see the notes after them.", "values": {"host_band_gap_eV": 3.88, "stable_charges": [1, 0], "transition_levels": [{"charges": "+1/0", "above_valence_band_eV": 3.84, "below_conduction_band_eV": 0.04, "kind": "shallow donor"}], "formation_energy_with_fermi_level_at_valence_band_top_eV": {"+1": -1.96, "0": 1.88}, "formation_energy_with_fermi_level_in_mid_gap_eV": -0.02, "growth_for_these_energies": {"chemical_potentials_from_elements_at_0_K_eV": {"Al": -2.34, "Zn": 0.0}, "in_equilibrium_with": ["elemental Zn", "solid GaN from the Materials Project", "solid AlN from the Materials Project", "solid Zn₃P₂ from the Materials Project"]}}, "structure": {"cell": {"a": 4.471, "c": 8.479}, "sites": [["Zn", "2a", 0, 0, 0], ["Zn", "2c", 0, 0.5, 0.25], ["Ga", "2b", 0, 0, 0.5], ["P", "2d", 0, 0.5, 0.75], ["N", "8g", 0.2047, 0.7216, 0.6363]], "relaxed_in": "r²SCAN", "starting_structure": "a calculated one from the Alexandria database"}, "ground_state": {"method": "r²SCAN", "program": "our DFT code", "energy_above_hull_meV_per_atom": 12, "magnetic_order": "none"}, "notes_on_the_results": {"notes": ["Aligned by the mean electrostatic potential, HSE06's valence-band top lies 0.68 eV below r²SCAN's, and its conduction-band bottom 0.31 eV above r²SCAN's, whose gap is 2.89 eV with the supercell's settings. Unless it is said below, a deep level stays put while those edges move, so its depth changes by that edge's shift.", "The level (+1/0) is shallow: no deeper state of its electron was found by a search that began in PBEsol, and a hydrogen-like model with a calculated band mass of 0.3 free-electron masses binds it by roughly 0.041 eV.", "At a charge of +1, it has 4 N at 1.90 Å, where Zn had 4 N at 2.02 Å.", "By these energies the crystal can't form from N₂ at 1000 K and 1 bar (−1.03 eV for N), so the growth that needs the least of that gas is taken, whether or not it is the best.", "At a charge of −1 the extra electrons spread widely from each of the search's usual starting structures that settled in PBEsol, whose conduction band lies too low. So three distorted starting structures were relaxed again at a k-point where that band lies 0.96 eV higher. The lowest structure that kept those electrons localised was relaxed in r²SCAN at the usual k-point, and kept them there too.", "With the Fermi level at the valence-band top, the formation energy is 6.93 eV at a charge of −1. By these runs that charge is never stable, and in a larger cell the defect may not keep it.", "With the Fermi level less than 1.96 eV above the valence-band top its energy is below zero, so it would form until it had pushed the Fermi level back.", "Only the nearest neighbours are listed, so longer bonds may be left out. HSE06 often makes so wide a gap too narrow, by a few tenths of an eV or, in the widest, by over 2 eV, so levels may lie further from one edge or both than is given, and one just inside the true gap may be missed. The edges' error also passes into the formation energies of charged states, and of those with a shallow or localised carrier.", "The remaining notes are on the crystal's structure and ground state.", "The crystal lies 12 meV per atom above another structure of this formula, one from our own calculations in space group Pc."]}, "run_times": {"this_property": ["Our DFT code, r²SCAN single point (8 atoms, 5×5×5 k-mesh): 6 s on 4 vCPUs (AMD EPYC).", "Our DFT code, HSE06 single point with band energies (8 atoms, 5×5×5 k-mesh, bands at 3 k-points): 32 s on 16 vCPUs (AMD EPYC).", "Our DFT code, r²SCAN single point with band energies (8 atoms, 245 k-points, bands at 4 k-points): 9 s on 4 vCPUs (AMD EPYC).", "Our DFT code, r²SCAN DFPT Γ-point phonons, permittivity and Born charges with their ground state (8 atoms, 5×5×5 k-mesh, further k-points of its own for the field's response): 9 s on 16 vCPUs (AMD EPYC).", "pydefect, finite-size charge corrections, 9 runs: 2 to 3 s each on 4 vCPUs (AMD EPYC), summing to 24 s.", "Its runs, timed or not, include those on the perfect crystal, and any on an element, but not those behind its hull of competing phases."]}}